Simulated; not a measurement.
{"step": "Si2H6* → 2 SiH3*", "covered_by": "PF3*, 5 in the cell, or 3.7 a nm²", "face": "Mo₃Si(110)", "about": "Part of a network of reactions for the thermal atomic layer deposition of Mo3Si on itself. The slab was cut from the crystal at rev-vdW-DF2's lattice (a = 4.891 Å), and is 6.7 Å thick, with its lowest 44% of atoms held and Si outermost. In rev-vdW-DF2 it had the lowest surface energy of 15 endings of 5 low-index faces that aren't polar, each in its smallest cell, at chemical potentials midway between those of the film's equilibria with its two neighbouring solids. In rev-vdW-DF2's tests of this slab with Cl, CO and an adatom, a finer k-mesh than the energies' moved an energy of adsorption by up to 0.008 eV (0.5%), a wider cell (where the site was the same) by 0.005 eV (0.3%), and more held layers by 0.05 eV (3.1%), where the percentages are of those energies' mean size.", "method": "Plane-wave PAW DFT in our DFT code. rev-vdW-DF2 made the structures and vibrations, from starts that learned potentials proposed, and r²SCAN+rVV10, optB88-vdW and RPBE are single points on those structures. optB88-vdW is close kin to rev-vdW-DF2, so their agreement shows little. RPBE has no dispersion, so it binds large fragments too weakly, to the slab and to each other. A star marks what is adsorbed. Energies are electronic, with no zero-point energy unless they say so. PET-MAD ran with D3 dispersion. The slab is Mo48Si24, with its lowest 32 atoms held, in a cell of 1.35 nm² by 25 Å, with a dipole correction. Its k-mesh is 2×2 shifted for structures and 3×3 shifted for energies, which are extrapolated from a Gaussian smearing of 0.2 eV. Each energy had a search for lower electronic states. rev-vdW-DF2's also tested for a magnet, and the other methods have spin only where it found one. In a bond or a structure the slab's atoms are marked (s) and the layer's (l), and z is from the slab's highest atom under the layer alone. Atoms count as bonded within 1.22 times the sum of their covalent radii plus 0.1 Å, and hollows of different stacking aren't told apart. Wavenumbers are with the slab held still, so by the reduced mass the stretch of a bond to one of its atoms is too low, by up to about half where that atom is much the lighter. The layer is held still too, so the stretch of a heavy atom's bond to one of its light atoms can be several times too low. The layer's copies are spectators, and whatever the equation names is added to them. Every structure has that same count, which stay whole on the slab but are arranged anew, and its energy is taken against the layer alone, as its own search arranged it, which needn't be the lowest way. What is added can squeeze the spectators into the rest of a small cell, which can cost more than on a wide face at this coverage. Only a metal atom that is added, bare or in a complex, may bond to spectators, and not if one of its ligands is their like. Any other bond to one counts as another species, and so as another step. Whether such a layer would form, or last at a process's temperature, isn't tested here. Each reactant and product is at its lowest found, in a cell of its own with the whole layer. But Si2H6* was sought by landing the free molecule, so a lower form may lie behind a barrier. A path may pass through such a form, and the values still count from the given one.", "the_layer_alone_in_rev-vdW-DF2": {"copies_by_their_bonds": {"P to 1 Mo": 5}}, "search": "The learned potential PET-MAD began 18 scans and 40 guesses with the bonds half made, tried tops in 64 further arrangements of the spectators, and refined the lowest. DFT tried 2 of its lowest paths, and a lower one may exist. Moves between sites, of the spectators too, are taken to be faster than the step.", "known_errors": ["Against 15 barriers of small molecules on Ru, Rh, Ir and NiAl, derived from measurements (three are those of functionals that match molecular beams, one of them RPBE), the mean absolute error was 0.41 eV (46% of the mean size) in rev-vdW-DF2, 0.50 (55%) in r²SCAN+rVV10, 0.35 (39%) in optB88-vdW and 0.16 (18%) in RPBE. On average rev-vdW-DF2 put the 7 from the gas 0.56 eV (77%) too low, the 5 splittings on the surface 0.29 eV (31%) too low and the 3 recombinations 0.28 eV (22%) too high. In rev-vdW-DF2, 29 differences between them of over 0.2 eV (0.87 on average) were 58% off, and 86% had the right sign. So rev-vdW-DF2 missed our pass mark (0.2 eV and 25%, with differences under 50% off and 85% right in sign). RPBE met it. Trends between faces are barely tested. No measured case had a halogen, a precursor or a large ligand, or was on Mo or a silicide.", "That check is of clean faces. Among spectators only two values were checked, water's binding among O on Ru and CO's barrier to burning among O on Rh (with 0.44 of a layer, against the measured 0.5), and the mean absolute error was 0.18 eV (20% of the mean size) in rev-vdW-DF2, 0.33 (37%) in r²SCAN+rVV10, 0.18 (21%) in optB88-vdW and 0.27 (30%) in RPBE. These are too few for a pass.", "A lower arrangement may exist. A fragment that is no step's reactant has seldom had such a start.", "Of 161 random states and tops on covered faces, a search twice as long from another seed found one lower by over 0.1 eV for 29 (18%), by 1.12 eV at most, and only a higher one for 25. It found one for 1 of the 2 that had none.", "In 14 random cases with no spin in the narrower cells, VASP's r²SCAN+rVV10 gave the saddles' heights over their two ends within 0.008 eV of this program's on average (1.0% of their mean size), and 0.04 eV at worst."], "outcome": "The top is a saddle that was converged on DFT's forces, with a negative curvature along its mode. DFT relaxations from its two sides gave the structures before and after it. Those could stop at 0.05 eV/Å, so either may be a shelf and no true minimum. The saddle's mode hardly changes the reacting Si–Si distance, so it's mainly another motion, such as a turn, a slide or an approach to the slab.", "top_above_the_reactants_eV": {"covered": {"rev-vdW-DF2": 0.15, "r²SCAN+rVV10": 0.15, "optB88-vdW": 0.17, "RPBE": 0.29, "range": "0.14 eV, 74% of their mean size (0.02 eV without RPBE)"}, "clean": {"rev-vdW-DF2": 0.1, "r²SCAN+rVV10": 0.12, "optB88-vdW": 0.1, "RPBE": 0.11}}, "top_above_the_free_molecule_eV": {"covered": {"rev-vdW-DF2": -0.79, "r²SCAN+rVV10": -0.9, "optB88-vdW": -0.7, "RPBE": 0.57, "range": "1.47 eV, 199% of their mean size (0.20 eV without RPBE)", "signs": "differ, but only by RPBE's"}, "clean": {"rev-vdW-DF2": -1.62, "r²SCAN+rVV10": -1.74, "optB88-vdW": -1.43, "RPBE": -0.71}}, "top_above_the_products_eV": {"covered": {"rev-vdW-DF2": 0.71, "r²SCAN+rVV10": 0.74, "optB88-vdW": 0.52, "RPBE": 0.75, "range": "0.23 eV, 34% of their mean size (0.22 eV without RPBE)"}, "clean": {"rev-vdW-DF2": 0.84, "r²SCAN+rVV10": 1.01, "optB88-vdW": 0.67, "RPBE": 0.76}}, "reaction_energy_eV": {"covered": {"rev-vdW-DF2": -0.57, "r²SCAN+rVV10": -0.6, "optB88-vdW": -0.36, "RPBE": -0.46, "range": "0.24 eV, 48% of their mean size (0.24 eV without RPBE)", "signs": "agree"}}, "rise_of_the_top_from_the_clean_face_eV": {"rev-vdW-DF2": 0.84, "r²SCAN+rVV10": 0.84, "optB88-vdW": 0.73, "RPBE": 1.28, "range": "0.55 eV, 60% of their mean size (0.11 eV without RPBE)", "signs": "agree"}, "entrance": "PET-MAD pressed the molecule through the layer onto the slab and lifted it off in several ways, and DFT relaxed only the highest point of the lowest one or two, with the height of its centre held and springs that keep its bonds from stretching far, which can raise it. A point whose layer then moved by over 0.8 Å is passed over, so the easiest way in may be lower. It lay 4.6 Å from the slab, and at -0.19 eV against the free molecule in rev-vdW-DF2. So no clear barrier over the gas was seen, but the potential may hide one further in.", "rates": {"about": "By transition-state theory, at kT/h over the highest in free energy of the top and the two sides, with no tunnelling, diffusion or count of equivalent paths. Where two fragments meet, a constant is per site, and is to be multiplied by both coverages. The adsorbate's atoms vibrate harmonically on a rigid slab, with imaginary modes and those under 50 cm⁻¹ raised to that, which understates the entropy of what is loosely bound. They leave out the layer's own vibrations and the entropy of its arrangements.", "°C": [200, 300, 400], "forward": {"rev-vdW-DF2_zero_point_change_to_the_top_eV": -0.03, "rev-vdW-DF2_prefactor_over_the_top_at_300_°C_per_s": "1.4e+12", "log10_rate_constant_per_s": {"rev-vdW-DF2": [10.9, 11.1, 11.3], "r²SCAN+rVV10": [10.9, 11.1, 11.3], "optB88-vdW": [10.7, 11.0, 11.2], "RPBE": [9.4, 9.9, 10.2], "range": [1.5, 1.2, 1.1], "range_without_RPBE": [0.2, 0.1, 0.1]}}, "backward": {"rev-vdW-DF2_zero_point_change_to_the_top_eV": 0.02, "rev-vdW-DF2_prefactor_over_the_top_at_300_°C_per_s": "2.1e+12", "log10_rate_constant_per_s": {"rev-vdW-DF2": [4.6, 5.9, 6.9], "r²SCAN+rVV10": [4.2, 5.6, 6.6], "optB88-vdW": [6.6, 7.6, 8.3], "RPBE": [4.2, 5.6, 6.6], "range": [2.4, 2.0, 1.7], "range_without_RPBE": [2.4, 2.0, 1.7]}}, "from_the_gas": {"about": "Of an ideal gas that is trapped at every collision, and then either leaves or takes this step, on 15 sites a nm². It assumes a free way to where the path begins, which may be a ready hole in the layer, so the real chance may be orders of magnitude lower.", "collisions_per_site_and_s_at_10_Pa": [10000.0, 9300.0, 8600.0], "log10_chance_per_collision_if_the_way_in_is_free": {"rev-vdW-DF2": [0.0, 0.0, -0.1], "r²SCAN+rVV10": [0.0, 0.0, 0.0], "optB88-vdW": [0.0, -0.1, -0.3], "RPBE": [-11.5, -10.3, -9.5], "range": [11.5, 10.3, 9.5], "range_without_RPBE": [0.0, 0.1, 0.3]}}}, "in_rev-vdW-DF2": {"apart": {"Si2H6*": "Si to 2 Mo and 2 Si; H to 1 Mo (×2)", "SiH3*": "Si to 3 Mo and 1 Si; H to 1 Mo"}, "along_the_path": {"before": {"eV_against_the_top_on_the_structures_mesh": -0.12, "parting_Si1–Si5_Å": 2.37, "bonded": "Si to 2 Mo and 2 Si; H to 1 Mo (×2)"}, "top": {"eV_against_the_top_on_the_structures_mesh": 0.0, "parting_Si1–Si5_Å": 2.39, "bonded": "Si to 2 Mo and 2 Si; H to 1 Mo (×2)"}, "after": {"eV_against_the_top_on_the_structures_mesh": -0.51, "parting_Si1–Si5_Å": 3.34, "bonded": "Si to 2 Mo and 2 Si; H to 1 Mo (×3); Si to 1 Mo and 1 Si"}}, "at_the_top": {"bonds_to_the_slab_Å": {"Si1–Mo(s)": [2.61, 2.71], "Si1–Si(s)": [2.62, 2.88], "H2–Mo(s)": [1.8], "H3–Mo(s)": [1.84]}, "own_bonds_Å": {"Si1–H2": 1.73, "Si1–H3": 1.71, "Si1–H4": 1.5, "Si1–Si5": 2.39, "Si5–H6": 1.5, "Si5–H7": 1.53, "Si5–H8": 1.49}, "bader_charge_e": -0.22, "bader_charges_e": {"Si1": 1.31, "H2": -0.47, "H3": -0.51, "H4": -0.6, "Si5": 1.92, "H6": -0.62, "H7": -0.63, "H8": -0.62}, "work_function_eV": {"the_layer_alone": 5.36, "with_it": 5.08}, "wavenumbers_cm-1": "59i 116 141 178 240 272 396 463 485 516 585 644 752 840 868 901 1012 1144 1440 1568 1865 2118 2127 2189", "to_the_nearest_spectators_Å": ["H4–F(l) 2.35", "H2–F(l) 3.38", "Si5–F(l) 3.41"], "structure_Å": "Si1 0.00 0.00 1.70; H2 0.34 -1.65 1.30; H3 -0.61 1.58 1.44; H4 -1.06 -0.30 2.71; Si5 2.02 -0.34 2.93; H6 1.70 -1.52 3.80; H7 3.10 -0.80 1.94; H8 2.57 0.76 3.76; Mo(s) 0.14 -1.43 -0.48; Mo(s) -0.63 1.59 -0.40; Si(s) -2.24 -0.55 -0.03; Si(s) 1.76 0.76 -0.09; F(l) -2.92 1.11 2.97; F(l) 0.01 -4.85 2.32; F(l) 3.61 -3.35 2.94"}}, "notes": ["On the clean face, the Si–Si distance is already 2.95 Å in the minimum before the saddle, which is past what counts as a bond. ", "In RPBE the reactant lies above the free molecule at this structure, so barriers and rates from that state mean little there."], "run_times": ["a search for a fragment's layers with the learned potential PET-MAD (120 atoms): 2,661 s on 16 vCPUs (AMD EPYC).", "anneals by molecular dynamics, and relaxations with a learned potential, and not DFT (92 atoms): 115 s on one shared H100.", "relaxations with a learned potential, and not DFT (92 atoms): 2 s on one shared H100.", "rev-vdW-DF2 relaxation of a slab in our DFT code, 5 runs (92 atoms): 112 to 273 s each on 16 vCPUs (AMD EPYC, Intel Xeon).", "rev-vdW-DF2 single point on a slab in our DFT code, with a search for lower electronic states, 4 runs (92 to 100 atoms): 53 to 753 s each on 16 vCPUs (AMD EPYC, Intel Xeon).", "a search for a fragment's poses with the learned potential PET-MAD (80 atoms): 496 s on 16 vCPUs (AMD EPYC).", "a search for a step's saddles with the learned potential PET-MAD, 2 runs (80 to 100 atoms): 965 to 2,146 s each on 16 vCPUs (AMD EPYC).", "a search for a fragment's poses among spectators with the learned potential PET-MAD (100 atoms): 1,246 s on 16 vCPUs (Intel Xeon).", "rev-vdW-DF2 search for a saddle and its ends in our DFT code, with the learned potential PET-MAD choosing the steps (100 atoms): 1,188 s on 16 vCPUs (Intel Xeon).", "r²SCAN+rVV10 single point on a slab in our DFT code, with a search for lower electronic states, 2 runs (92 to 100 atoms): 255 to 325 s each on 16 vCPUs (AMD EPYC, Intel Xeon).", "optB88-vdW single point on a slab in our DFT code, with a search for lower electronic states, 2 runs (92 to 100 atoms): 147 to 302 s each on 16 vCPUs (Intel Xeon).", "RPBE single point on a slab in our DFT code, with a search for lower electronic states, 2 runs (92 to 100 atoms): 54 to 102 s each on 16 vCPUs (AMD EPYC, Intel Xeon).", "rev-vdW-DF2 force constants of an adsorbate by finite differences in our DFT code, 2 runs (100 atoms): 331 to 334 s each on 16 vCPUs (AMD EPYC)."]}